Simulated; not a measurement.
{"property": "hyperfine couplings of a paramagnetic defect, as ESR and ENDOR would see them", "host": "3C-SiC", "formula": "SiC", "defect": "Fe on a site of Si", "symbol": "Fe_Si", "charge": 1, "spin_S": "1/2", "method": "Every coupling is calculated by DFT, and not measured, in the plane-wave PAW program VASP 6.6.1 (a patched build), with the tensors as in Szász, Hornos, Marsman and Gali (Phys. Rev. B 88, 075202). Each is under its method's name: the screened hybrid HSE06; DD-PBE0, an unscreened hybrid with a share of 1/ε∞ = 0.153 of exact exchange (with ε∞ from r²SCAN in our DFT code); the meta-GGA r²SCAN; or the GGA PBEsol. With less exact exchange a trapped carrier tends to spread further. The cell has 216 sites, on r²SCAN's lattice from our DFT code, with the Γ point alone, a cutoff of 400 eV and the PAW files C, Fe_pv and Si_GW. The starting structure and the spin came from an earlier search over sites, shapes and spins, in r²SCAN and HSE06 in our DFT code. HSE06 relaxed it at that spin, aiming at forces under 0.05 eV/Å. Each method was then made self-consistent at that one structure and spin, from HSE06's orbitals. The contact term includes VASP's perturbative term for the core's polarisation at C and Fe, which VASP finds with a GGA's potential in every method. It leaves out the frozen core's polarisation at Si. The calculation is scalar-relativistic, with no spin–orbit coupling, and so has no g shift and no orbital term. It has no vibrations either. Nuclear spins, moments and abundances are from EasySpin's table, after Stone (IAEA INDC(NDS)-0658 and 0650).", "lab_check": "For transition-metal guests' own nuclei, the method missed its check against 28 measured couplings: HSE06's median error in a coupling's size was 39%, with 8 within 30%. DD-PBE0's was 39%, r²SCAN's 51% and PBEsol's 48%. Even the 16 d³ and d⁵ ions of V to Fe, which have little orbital moment, were all too small in size in HSE06, by 30 to 57%. The 5 d⁷ and d⁸ ions of Co, Ni and Cu, whose orbital term is left out, were all too large, by 15 to 216%. For nuclei other than transition-metal guests' own, the method passed its check against 73 measured couplings of 45 centres: HSE06's median error in a coupling's size was 7%, with 65 within 30%. DD-PBE0's was 7%, r²SCAN's 10% and PBEsol's 19%. HSE06's median error in 16 measured quadrupole couplings' sizes was 8%, and 58 of 71 centres had the point group of their source's model. Signs weren't checked, and many of the measured values were read from abstracts or from others' tables. Another 8 measured centres have no finished calculation.", "known_error": "In tests in HSE06 on a few centres, the largest coupling of the atom with the most spin changed by up to 7% in a cell twice as large (5 centres, in SiC, AlN, Si₃N₄ and HfO₂), by up to 3% with a higher cutoff and finer grids (9 centres), and by under 1% when relaxed further (10). In the first two of those tests, weaker couplings changed by up to 11% and 6%. All of those were at the Γ point. For five more centres in smaller cells of InGaZnO₄, In₂O₃ and ZnO, three of them at a mean-value point, the higher cutoff and finer grids changed none by over 4%. In narrower gaps the spin reaches further, and the errors are larger: for Se⁺ in Si, in PBEsol, 512 sites on a mesh changed the nearest Si's coupling by about 20%, and a weaker one by over a factor of two. Each PAW file was tested on a few small radicals or free ions, against all-electron X2C in PySCF in the same functional, with the coupling's operator by our own code. Each isotope below has VASP's error in a for the worst test with s-like spin, and for the worst with pure p or d spin, whose a comes from polarisation alone, where there was such a test. Those errors are percentages of the all-electron HSE06 value, and a positive one lies on the side away from zero. With p or d spin, much of r²SCAN's and PBEsol's difference from HSE06 in a is this error in the core's treatment, so b and the atoms' spins compare the functionals more fairly. The field gradients weren't tested in that way. Quadrupole couplings of B, Zn, Ga, Ge and In may be somewhat off. Searching 47 defects again, with three times the random moves, found a state that was over 0.1 eV lower at 5 of their 154 stable charges (3%), all in oxides.", "definitions": "Couplings are for H = S·A·I, with the state's whole spin S, and include the sign of the isotope's magnetic moment. The isotropic part a is the contact term. The axial part b is half of the dipolar principal value of largest size, so an axial tensor has a + 2b along its axis and a − b across it. At g = 2, 28.0 MHz splits a line by 1 mT. Vzz is the electric field gradient's principal value of largest size, and η is |Vxx − Vyy|/|Vzz|. In the methods other than HSE06, b and Vzz are from the principal values whose axes lie nearest to HSE06's. An atom's spin is the net spin, in electrons, of all the space that is nearer to it than to any other atom, so a vacancy's is shared among its neighbours. The parts by angular momentum are those within its PAW sphere, which misses much of a diffuse orbital and can take in some of a neighbour's. Places are in Å from the defect's middle. They and the axes are in the Cartesian frame of the primitive cell below. A small v is a vacancy.", "notes": ["Another state, with S = 3/2, was relaxed too, and in HSE06 lies 0.01 eV above this one, which is too close to tell which is the ground state.", "In HSE06 the opposed spins add to -0.71, with up to -0.15 on one atom. If that is a further unpaired electron, and not just polarisation, one determinant isn't a pure spin state, and these couplings lack the projection on to one, which can change them by a third or more.", "In PBEsol a level is partly filled, or a filled one lies above an empty one, so there the state isn't a gapped ground state at this spin.", "Spin lies in the d shell of Fe. Except in high-spin d⁵ and octahedral d³, the missing orbital term can change its couplings by up to a factor of three, or even their sign.", "No mesh was run in this host to show the one k-point's error. In most centres in 4H-SiC a mesh moves some shell's coupling by over a tenth in PBEsol, so some here are probably as rough."], "structure_in_HSE06": {"in_words": "One Fe lies on a 4-fold site of Si, with 4 C at 1.89 to 1.90 Å.", "atoms_as_element_x_y_z_spin": ["Fe 0.00 0.00 0.00 1.74", "C -1.11 1.09 -1.09 -0.15", "C 1.10 1.09 1.09 -0.15", "C 1.10 -1.09 -1.09 -0.15", "C -1.11 -1.09 1.09 -0.15"]}, "spin_on_all_atoms_by_element": {"HSE06": {"C": -0.79, "Fe": 1.74, "Si": 0.05}, "DD-PBE0": {"C": -0.4, "Fe": 1.34, "Si": 0.06}, "r²SCAN": {"C": -0.28, "Fe": 1.21, "Si": 0.08}, "PBEsol": {"C": -0.02, "Fe": 0.93, "Si": 0.09}}, "isotopes": {"⁵⁷Fe": {"I": "1/2", "γ/2π_MHz/T": 1.379, "natural_abundance_percent": 2.119, "tests_on_radicals": {"with pure d spin": {"all_electron_a_in_HSE06_MHz": -40.0, "VASP's_error_percent": {"HSE06": -3, "r²SCAN": 23, "PBEsol": 2}}}}, "¹³C": {"I": "1/2", "γ/2π_MHz/T": 10.708, "tests_on_radicals": {"with s-like spin": {"all_electron_a_in_HSE06_MHz": 288, "VASP's_error_percent": {"HSE06": 1, "r²SCAN": 9, "PBEsol": 5}}, "with pure p spin": {"all_electron_a_in_HSE06_MHz": 83.2, "VASP's_error_percent": {"HSE06": 5, "r²SCAN": 40, "PBEsol": 19}}, "VASP's_error_in_b_in_HSE06_percent": 3}}, "²⁹Si": {"I": "1/2", "γ/2π_MHz/T": -8.465, "natural_abundance_percent": 4.6832, "tests_on_radicals": {"with s-like spin": {"all_electron_a_in_HSE06_MHz": -416, "VASP's_error_percent": {"HSE06": 1, "r²SCAN": -5, "PBEsol": 2}}, "with pure p spin": {"all_electron_a_in_HSE06_MHz": -145, "VASP's_error_percent": {"HSE06": 3, "r²SCAN": -15, "PBEsol": 8}}, "VASP's_error_in_b_in_HSE06_percent": -1}}}, "about_the_shells": "No symmetry was imposed on the runs. The approximate point group has those of the crystal's operations that keep the nearby atoms within 0.07 Å (0.2 Å in a flexible network, if its bonds match), and the main spins and their couplings within 15%, in HSE06 or on a mesh if one was run. Spins and tensors are averaged over it, since the supercell and its k-point often have less symmetry than the defect. Where they split like nuclei by more than that, the group found is too low. A shell is the nuclei of one element that lie about as far from the defect's middle and whose principal values match within about 5% of the largest, by symmetry or by chance. Its values are their mean, and its place, neighbours and axis are those of one of them. Only the defect's own atoms, those with the most spin and the most strongly coupled are given, and none that lies nearly as close to the defect's image in the next cell. The values are for one frozen structure, whose spin can be gathered on fewer atoms than ESR finds. A real centre that hops or tunnels between like distortions shows their average, and one on another of the host's sites may differ.", "approximate_point_group": "D2d", "shells": [{"nucleus": "⁵⁷Fe", "count": 1, "role": "the defect's own and the one with the most spin in HSE06", "place_Å": "0.00 0.00 0.00", "neighbours": "4 C at 1.89 to 1.90 Å", "spin_on_each_atom": {"HSE06": 1.736, "DD-PBE0": 1.339, "r²SCAN": 1.206, "PBEsol": 0.93}, "spin_in_its_sphere_in_HSE06": {"s": 0.016, "p": -0.042, "d": 1.705}, "isotropic_a_MHz": {"DD-PBE0": -8.32, "r²SCAN": -2.42}, "core's_part_of_a_in_HSE06_MHz": -58.1, "axial_b_MHz": {"HSE06": 21.4, "DD-PBE0": 20.4, "r²SCAN": 17.8}, "principal_values_in_HSE06_MHz": [36.8, -27.6, -27.6], "axis_of_b_in_HSE06": "1.00 0.00 0.00"}, {"nucleus": "¹³C", "count": 4, "place_Å": "1.10 1.09 1.09", "from_the_nearest_atom_with_the_most_spin_Å": 1.89, "neighbours": "1 Fe at 1.89 Å and 3 Si at 1.91 to 1.92 Å", "spin_on_each_atom": {"HSE06": -0.151, "DD-PBE0": -0.077, "r²SCAN": -0.054, "PBEsol": -0.012}, "spin_in_its_sphere_in_HSE06": {"s": -0.009, "p": -0.092}, "isotropic_a_MHz": {"DD-PBE0": -25.3, "r²SCAN": -22.0}, "core's_part_of_a_in_HSE06_MHz": 18.2, "axial_b_MHz": {"HSE06": -11.3, "DD-PBE0": -5.93, "r²SCAN": -4.7, "PBEsol": -2.28}, "principal_values_in_HSE06_MHz": [-65.6, -33.6, -30.1], "axis_of_b_in_HSE06": "0.62 0.56 0.56"}, {"nucleus": "²⁹Si", "count": 4, "place_Å": "-0.02 -2.18 -2.18", "from_the_nearest_atom_with_the_most_spin_Å": 3.09, "neighbours": "4 C at 1.88 to 1.92 Å", "spin_on_each_atom": {"HSE06": 0.01, "DD-PBE0": 0.011, "r²SCAN": 0.013, "PBEsol": 0.009}, "spin_in_its_sphere_in_HSE06": {"s": 0.003, "p": 0.007, "d": -0.001}, "isotropic_a_MHz": {"DD-PBE0": -24.7, "r²SCAN": -26.4}, "axial_b_MHz": {"HSE06": -2.15, "DD-PBE0": -2.54, "r²SCAN": -2.85, "PBEsol": -2.07}, "principal_values_in_HSE06_MHz": [-32.5, -26.5, -25.6], "axis_of_b_in_HSE06": "0.43 0.64 0.64"}, {"nucleus": "²⁹Si", "count": 8, "place_Å": "2.19 0.02 -2.19", "from_the_nearest_atom_with_the_most_spin_Å": 3.1, "neighbours": "4 C at 1.88 to 1.91 Å", "spin_on_each_atom": {"HSE06": 0.002, "DD-PBE0": 0.002, "r²SCAN": 0.002, "PBEsol": 0.005}, "spin_in_its_sphere_in_HSE06": {"s": 0.001, "p": 0.002, "d": -0.002}, "isotropic_a_MHz": {"DD-PBE0": -7.39, "r²SCAN": -6.19}, "axial_b_MHz": {"HSE06": -0.79, "DD-PBE0": -0.76, "r²SCAN": -0.75, "PBEsol": -1.35}, "principal_values_in_HSE06_MHz": [-13.1, -11.0, -10.5], "axis_of_b_in_HSE06": "-0.65 0.10 0.75"}, {"nucleus": "¹³C", "count": 8, "place_Å": "3.27 -1.09 -3.26", "from_the_nearest_atom_with_the_most_spin_Å": 4.74, "neighbours": "4 Si at 1.89 Å", "spin_on_each_atom": {"HSE06": -0.012, "DD-PBE0": -0.007, "r²SCAN": -0.006, "PBEsol": -0.002}, "spin_in_its_sphere_in_HSE06": {"s": -0.001, "p": -0.008}, "isotropic_a_MHz": {"DD-PBE0": -0.95, "r²SCAN": -1.35}, "core's_part_of_a_in_HSE06_MHz": 1.57, "axial_b_MHz": {"HSE06": -1.15, "DD-PBE0": -0.62, "r²SCAN": -0.54, "PBEsol": -0.17}, "principal_values_in_HSE06_MHz": [-4.35, -0.94, -0.83], "axis_of_b_in_HSE06": "0.67 -0.32 -0.67"}, {"nucleus": "¹³C", "count": 4, "place_Å": "-3.28 1.09 1.09", "from_the_nearest_atom_with_the_most_spin_Å": 3.62, "neighbours": "4 Si at 1.88 to 1.89 Å", "spin_on_each_atom": {"HSE06": 0.001, "DD-PBE0": 0.002, "r²SCAN": 0.003, "PBEsol": 0.004}, "isotropic_a_MHz": {"DD-PBE0": 1.66, "r²SCAN": 2.03}, "core's_part_of_a_in_HSE06_MHz": 0.02, "axial_b_MHz": {"HSE06": 0.78, "DD-PBE0": 0.77, "r²SCAN": 0.86, "PBEsol": 0.86}, "principal_values_in_HSE06_MHz": [3.18, 0.98, 0.68], "axis_of_b_in_HSE06": "0.92 -0.27 -0.27"}, {"nucleus": "²⁹Si", "count": 4, "place_Å": "4.36 -2.18 -2.18", "from_the_nearest_atom_with_the_most_spin_Å": 5.34, "neighbours": "4 C at 1.88 to 1.89 Å", "spin_on_each_atom": {"HSE06": 0.0, "DD-PBE0": 0.0, "r²SCAN": 0.0, "PBEsol": 0.0}, "isotropic_a_MHz": {"DD-PBE0": -1.16, "r²SCAN": -1.27}, "axial_b_MHz": {"HSE06": -0.1, "DD-PBE0": -0.11, "r²SCAN": -0.1, "PBEsol": -0.1}, "principal_values_in_HSE06_MHz": [-1.8, -1.5, -1.48], "axis_of_b_in_HSE06": "0.84 -0.39 -0.39"}, {"nucleus": "²⁹Si", "count": 2, "place_Å": "4.36 0.00 0.00", "from_the_nearest_atom_with_the_most_spin_Å": 4.36, "neighbours": "4 C at 1.88 to 1.89 Å", "spin_on_each_atom": {"HSE06": 0.0, "DD-PBE0": 0.0, "r²SCAN": 0.0, "PBEsol": 0.0}, "isotropic_a_MHz": {"DD-PBE0": -0.87, "r²SCAN": -0.91}, "axial_b_MHz": {"HSE06": -0.26, "DD-PBE0": -0.25, "r²SCAN": -0.24, "PBEsol": -0.2}, "principal_values_in_HSE06_MHz": [-0.85, -0.78], "axis_of_b_in_HSE06": "1.00 0.00 0.00"}], "agreement_between_methods": {"about": "Each is against HSE06. The overlap is 1 − Σ|s − s′|/Σ(|s| + |s′|) over all atoms, and is 1 where their spins are the same. The counts and the mean are over the shells above that have a principal value of 5 MHz or more in HSE06, and the mean is of the changes' sizes, in the principal value whose axis lies nearest to that of HSE06's largest.", "DD-PBE0": {"overlap_of_the_atoms'_spins": 0.82, "shells_with_the_same_sign_of_a": "4 of 4", "same_strongest_shell": true, "mean_change_in_the_largest_principal_value_percent": 24}, "r²SCAN": {"overlap_of_the_atoms'_spins": 0.75, "shells_with_the_same_sign_of_a": "4 of 4", "same_strongest_shell": false, "mean_change_in_the_largest_principal_value_percent": 26}, "PBEsol": {"overlap_of_the_atoms'_spins": 0.56, "shells_with_the_same_sign_of_a": "4 of 4", "same_strongest_shell": false, "mean_change_in_the_largest_principal_value_percent": 58}}, "host_crystal": {"space_group": "F-43m", "primitive_cell_Å": ["2.1783 -2.1783 0.0000", "-2.1783 0.0000 -2.1783", "2.1783 2.1783 0.0000"], "supercell_matrix": [[-3, 0, 3], [-3, 0, -3], [-3, -6, -3]], "nearest_image_Å": 13.1}, "run_times": ["a rough start in PBEsol or PBEsol+U, an HSE06 relaxation, and the couplings in HSE06 and then in the three other methods, in VASP (216 atoms): 15,430 s on 16 vCPUs (AMD EPYC).", "a rough start in PBEsol or PBEsol+U and an HSE06 relaxation of the other state, in VASP (216 atoms): 6,726 s on 16 vCPUs (AMD EPYC)."]}